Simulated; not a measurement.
{"formula": "LaCrIrO6", "space_group": "P-31c", "property": "magnetocrystalline anisotropy and orbital moments", "method": {"name": "r²SCAN with spin–orbit coupling, in the projected form, by second variation", "program": "dft", "known_error": "Our tests hardly cover such a crystal, and so don't give its error. r²SCAN has no unique form for spins that can tilt. On 60 random magnets with small cells, in the DFT code but with older PAW data and coarser k-meshes, the spin–orbit part in its multicollinear form, which we trust less, differed from the projected form's by a median of 21%, and had the other sign for 6. In the projected form, second variation came within 10% of self-consistent runs for 56 of the 58 of those that had both."}, "notes": ["With so heavy an element, second variation can be a third off a self-consistent result.", "With 4d and 5d ions we have set three insulators against measurements, whose sizes are uncertain by a factor of two or three. For SrRu₂O₆ and NaOsO₃ r²SCAN gave the measured easy axis, but a smaller size, by up to about five times, or fifteen with canting left out. For (NH₄)₂ReF₆, with rubidium standing in for its ammonium, it gave about twice the size that a powder's susceptibility suggests, and the other sign.", "The anisotropy is for 0 K, and includes the dipolar energy. We haven't tested the orbital moments against measurements.", "The remaining notes are on the crystal's structure and ground state.", "The magnetic orders were compared without spin–orbit coupling, which is strong on Ir, and can change which is lowest.", "r²SCAN+U can choose the wrong magnetic order, or give one to a crystal that really has none."], "caution": "The crystal's structure or ground state is in some doubt; see the notes after the results.", "structure": {"cell": {"a": 5.145, "c": 10.314}, "sites": [["La", "2b", 0, 0, 0], ["Cr", "2c", "1/3", "2/3", 0.25], ["Ir", "2d", "2/3", "1/3", 0.25], ["O", "12i", 0.0024, 0.3732, 0.6466]], "relaxed_in": "r²SCAN+U (U = 1 eV on Cr)", "starting_structure": "a calculated one from the Open Quantum Materials Database"}, "values": {"anisotropy_constant_MJ_per_m3": 19.8, "anisotropy_energy_meV_per_magnetic_atom": 7.3, "easy_axis": "c", "direction_is_clear_of_the_known_error": null, "orbital_moments_μB": {"spins along c": {"Cr": -0.082, "Ir": 0.012, "O": 0.015}, "spins along [1 −1 0]": {"Cr": -0.048, "Ir": 0.04, "O": 0.012}}}, "ground_state": {"method": "r²SCAN+U", "program": "dft", "energy_above_hull_meV_per_atom": 58, "magnetic_order": "antiferromagnetic"}, "notes_on_the_results": {"notes": ["In the calculated order, spins are opposed in all of the Cr–Ir pairs at 2.97 Å. The real crystal's pattern can be another.", "These values may be far off, even in sign, since it is an insulator whose Ir has a d orbital of the minority spin that is 58% full.", "Spin–orbit coupling is added to the collinear state by second variation. In r²SCAN the spin moments within atomic spheres are Cr ±2.11, Ir ±0.98, O ±0.16 μB. This calculation leaves out the U, so its moments and gap differ from the ground state's. The magnetic atoms are taken to be those of Cr and Ir. Without spin–orbit coupling, and on a rough k-mesh, the gap is about 0.4 eV.", "The easy axis comes out as c. Spins at right angles to it, along [1 −1 0], cost 7.31 meV per magnetic atom more, so K = 19.80 MJ/m³, to within about 0.09 from the k-points and their smearing.", "In meV per magnetic atom, the energy along [1 −1 0] less that along c is made of +7.29 from spin–orbit coupling in second variation and +0.01 from the dipolar fields between the atoms (without a sample's shape). Half the change in each element's spin–orbit energy is La −0.06, Cr +0.15, Ir +7.70, O +0.09. That splits what two elements cause together equally between them, and would add up to the first part if second order were exact.", "Orbital moments are means over a site's atoms, projected on orthogonalised (Löwdin) atomic orbitals, in second variation, and positive where parallel to the atom's spin.", "The dipolar part is summed over the spin density of the run without spin–orbit coupling. It leaves out each atom's field on itself, taking an atom to be all the points that lie nearest to it. With touching spheres as the atoms, it would be +0.02 meV per magnetic atom, in place of +0.01.", "In its projected form, r²SCAN sees the spin density only along the direction that is being tested, so a tilt of the spins away from that direction has no exchange field.", "The finest k-mesh has 600 points, with a smearing of 0.05 eV. The directions are compared by their free energies at that smearing. The PAW data and the cutoff, of 627 eV, are the defaults of the DFT code.", "The remaining notes are on the crystal's structure and ground state.", "The crystal has moments on Ir, which has no U, and in our tests on such compounds the gap in r²SCAN+U was typically a third of HSE06's."]}, "run_times": {"this_property": ["r²SCAN single point (18 atoms, 75 k-points, spin-polarised): 69 s on 4 vCPUs (Intel Xeon).", "NumPy and SciPy, dipolar sum over the spin density: 28 s on 4 vCPUs (Intel Xeon).", "r²SCAN single point with force-theorem magnetic anisotropy, continued from the converged state (18 atoms, 75 k-points, 600-point k-mesh for the non-self-consistent bands, spin-polarised): 8.6 min on 4 vCPUs (Intel Xeon).", "Together these used 41 vCPU-minutes."]}}